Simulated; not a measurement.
{"formula": "AgCoO2", "space_group": "P6_3/mmc", "property": "shifts of the vibrations at Γ with pressure", "method": {"name": "harmonic modes at Γ, from force constants by perturbation theory in r²SCAN+U, in cells with 2% less and more volume, with the shape and atoms relaxed", "program": "The DFT code, with our own scripts for the modes and their slopes", "known_error": "In our tests on 14 insulators without moments, half of 62 measured slopes, all under 10 cm⁻¹ per GPa, were met within 0.4, and nine in ten within 1.1."}, "notes": ["A Grüneisen parameter is −d ln ν/d ln V, and a slope is that times the frequency over the bulk modulus, both at zero pressure and 0 K.", "Under 50 cm⁻¹ neither a Grüneisen parameter nor a slope counts as a value, since a small error in the forces can change them much.", "In our tests, two codes' Grüneisen parameters differed by up to 0.15 for lines above 170 cm⁻¹, and mostly by up to 0.4 for those from 90 to 150, and none under 90 was compared. For a line near 90 cm⁻¹ that pressure softens fast, they were −5.9 and −4.4.", "Polar modes are taken at their transverse frequencies.", "The remaining notes are on the crystal's structure and ground state.", "r²SCAN+U puts Cu's and Ag's filled d levels too high, so such a compound's gap is typically 0.8 to 1.5 eV too narrow, and can close."], "structure": {"cell": {"a": 2.867, "c": 12.254}, "sites": [["Ag", "2c", "1/3", "2/3", 0.25], ["Co", "2a", 0, 0, 0], ["O", "4f", "1/3", "2/3", 0.0784]], "relaxed_in": "r²SCAN+U (U = 2.3 eV on Co)", "starting_structure": "a calculated one from the Materials Project"}, "values": {"highest_mode_slope_cm-1_per_GPa": 4.7, "highest_mode_gruneisen_parameter": 1.27, "least_gruneisen_parameter_of_modes_from_50_cm-1": -0.8, "modes": [{"frequency_cm-1": 39, "symmetry": "E2u", "allowed_in": "neither Raman nor infrared", "gruneisen_parameter": null, "slope_cm-1_per_GPa": null, "kinetic_energy_and_motion": "Co 66%, O 34%"}, {"frequency_cm-1": 61, "symmetry": "E2g", "allowed_in": "Raman", "gruneisen_parameter": -0.7, "slope_cm-1_per_GPa": -0.2, "kinetic_energy_and_motion": "Ag 100%"}, {"frequency_cm-1": 89, "symmetry": "E1u", "allowed_in": "infrared", "gruneisen_parameter": -0.8, "slope_cm-1_per_GPa": -0.4, "kinetic_energy_and_motion": "Ag 46%, Co 38%, O 16%"}, {"frequency_cm-1": 188, "symmetry": "B1g", "allowed_in": "neither Raman nor infrared", "gruneisen_parameter": 1.51, "slope_cm-1_per_GPa": 1.5, "kinetic_energy_and_motion": "Ag 96%"}, {"frequency_cm-1": 219, "symmetry": "B2u", "allowed_in": "neither Raman nor infrared", "gruneisen_parameter": 1.88, "slope_cm-1_per_GPa": 2.2, "kinetic_energy_and_motion": "Co 76%, O 24%"}, {"frequency_cm-1": 299, "symmetry": "A2u", "allowed_in": "infrared", "gruneisen_parameter": 1.84, "slope_cm-1_per_GPa": 3.0, "kinetic_energy_and_motion": "Co 48%, Ag 44%"}, {"frequency_cm-1": 506, "symmetry": "E1g", "allowed_in": "Raman", "gruneisen_parameter": 1.07, "slope_cm-1_per_GPa": 2.9, "kinetic_energy_and_motion": "O 100%; stretches Co–O"}, {"frequency_cm-1": 515, "symmetry": "E2g", "allowed_in": "Raman", "gruneisen_parameter": 1.07, "slope_cm-1_per_GPa": 3.0, "kinetic_energy_and_motion": "O 100%; stretches Co–O"}, {"frequency_cm-1": 585, "symmetry": "E2u", "allowed_in": "neither Raman nor infrared", "gruneisen_parameter": 1.39, "slope_cm-1_per_GPa": 4.4, "kinetic_energy_and_motion": "O 66%, Co 34%; stretches Co–O"}, {"frequency_cm-1": 594, "symmetry": "E1u", "allowed_in": "infrared", "gruneisen_parameter": 1.38, "slope_cm-1_per_GPa": 4.4, "kinetic_energy_and_motion": "O 68%, Co 32%; stretches Co–O"}, {"frequency_cm-1": 658, "symmetry": "A1g", "allowed_in": "Raman", "gruneisen_parameter": 1.24, "slope_cm-1_per_GPa": 4.4, "kinetic_energy_and_motion": "O 100%"}, {"frequency_cm-1": 685, "symmetry": "A2u", "allowed_in": "infrared", "gruneisen_parameter": 1.21, "slope_cm-1_per_GPa": 4.5, "kinetic_energy_and_motion": "O 76%, Co 23%; stretches Co–O"}, {"frequency_cm-1": 686, "symmetry": "B2u", "allowed_in": "neither Raman nor infrared", "gruneisen_parameter": 1.15, "slope_cm-1_per_GPa": 4.3, "kinetic_energy_and_motion": "O 76%, Co 24%; stretches Co–O"}, {"frequency_cm-1": 689, "symmetry": "B1g", "allowed_in": "neither Raman nor infrared", "gruneisen_parameter": 1.27, "slope_cm-1_per_GPa": 4.7, "kinetic_energy_and_motion": "O 96%"}], "bulk_modulus_GPa": 185, "percent_change_of_axes_for_1_percent_of_volume": {"a": 0.39, "c": 0.23}}, "ground_state": {"method": "r²SCAN+U", "program": "dft", "energy_above_hull_meV_per_atom": 0, "magnetic_order": "none"}, "notes_on_the_results": {"notes": ["A separate calculation of its harmonic spectrum, by frozen waves, found no imaginary mode at its own wavevectors."]}, "run_times": {"this_property": ["r²SCAN+U relaxation in a fixed cell, 5 runs (8 atoms, 507 k-points): from 10 s (1 step) to 18 s (3 steps) on 4 vCPUs (AMD EPYC), summing to 68 s.", "r²SCAN+U DFPT Γ-point phonons with their ground state, 3 runs (8 atoms, 300 k-points): 19 to 21 s each on 16 vCPUs (AMD EPYC), summing to 59 s.", "Together these used 20 vCPU-minutes."]}}